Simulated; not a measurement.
{"formula": "Tl3Cu3Ta2S8", "space_group": "C2", "property": "refractive index and optical absorption", "method": {"name": "r²SCAN+rVV10 by independent particles, moved to HSE06's gap, without excitons, local fields, phonons or spin–orbit coupling", "program": "dft", "known_error": "In our tests on 54 crystals with direct gaps over 1.2 eV, it missed the refractive index measured below the gap by 3% on average, while Abbe numbers were about a quarter too high, and absorption near the edge was often only half the measured."}, "notes": ["If p, d or f levels of Tl form a band edge, spin–orbit coupling mixes them, which can brighten a weak or forbidden transition, though not one that parity forbids, and can shrink the spread between polarisations.", "The onsets share the error of HSE06's gap. In our tests on 56 compounds of Tl, Pb or Bi, HSE06 without spin–orbit coupling missed the measured gap by 0.5 eV on average, and was usually too wide.", "The remaining notes are on the crystal's structure and ground state.", "r²SCAN+rVV10 puts Cu's and Ag's filled d levels too high, so such a compound's gap is typically 0.6 to 1.1 eV too narrow, and can close.", "With spin–orbit coupling a gap in r²SCAN+rVV10 is usually too narrow, so it needn't be nearer the real one than the gap without."], "caution": "Some of these results are doubtful; see the notes after them.", "structure": {"cell": {"a": 19.234, "b": 5.514, "c": 7.237, "beta": 96.31}, "sites": [["Tl", "2a", 0, 0, 0], ["Tl", "4c", 0.1785, 0.5091, 0.2071], ["Cu", "2b", 0, 0.747, 0.5], ["Cu", "4c", 0.1263, 0.2452, 0.6808], ["Ta", "4c", 0.1317, 0.7449, 0.6911], ["S", "4c", 0.0383, 0.5094, 0.7564], ["S", "4c", 0.0945, 0.9798, 0.436], ["S", "4c", 0.1663, 1.0016, 0.9319], ["S", "4c", 0.2191, 0.4918, 0.6293]], "relaxed_in": "r²SCAN+rVV10", "starting_structure": "a calculated one from the Materials Project"}, "values": {"refractive_index_at_long_wavelengths": 2.56, "electronic_permittivity": 6.57, "refractive_index_at_589_nm": 2.76, "refractive_index_at_589_nm_by_polarisation": {"at 21° from c": 2.71, "at 28° from a": 2.73, "along b": 2.85}, "birefringence_at_long_wavelengths": 0.113, "birefringence_at_589_nm": 0.141, "abbe_number": 9.4, "onset_of_direct_absorption_at_1_per_μm_eV": 3.1, "onset_above_band_gap_eV": 0.48, "onset_of_direct_absorption_at_10_per_μm_eV": 3.29, "direct_absorption_at_589_nm_per_μm": 0, "efficiency_of_an_ideal_solar_cell_0.5_μm_thick_by_direct_absorption_percent": 3.0}, "ground_state": {"method": "r²SCAN+rVV10", "program": "dft", "energy_above_hull_meV_per_atom": 0, "magnetic_order": "none"}, "notes_on_the_results": {"notes": ["Every transition is moved up by 0.77 eV, which makes the least direct gap 3.00 eV, as in HSE06. The band gap in HSE06 is 2.62 eV, and without phonons nothing is absorbed between the two.", "The transition across r²SCAN+rVV10's least direct gap, at Γ, is forbidden or nearly so: its Kane energy 2|p|²/m is under 0.01 eV. The first transition at that point whose mean Kane energy is 1 eV or more lies 0.98 eV higher.", "Some polarisation reaches 1 per μm at 3.08 eV, and at 3.19 eV all of them do, a spread of 0.11 eV. The first polarisation lies along b and the last nearly perpendicular to the bc plane, 90° apart.", "Up to 10 eV, the mean ε₂, smoothed, has peaks of 7.6 at 3.8 eV, 8.6 at 4.6 eV and 8.0 at 6.4 eV.", "Sunlight (AM1.5G) offers 4.8 mA/cm² above the band gap of 2.62 eV, of which a film 500 nm thick on a mirror, with no reflection at its front, absorbs 1.4 by direct transitions. With only the radiative loss of a perfect absorber with that gap, a film's efficiency would be 3.0%. With so indirect a gap a real film also absorbs with a phonon's help, as silicon does, and could be far more efficient.", "Spin–orbit coupling, which is left out, narrows the least direct gap by 0.22 eV, and may move the onsets by as much."]}, "run_times": {"this_property": ["HSE06 single point with band energies (16 atoms, 30 k-points, bands at 5 k-points): 60 s on 16 vCPUs (AMD EPYC).", "r²SCAN+rVV10 single point with independent-particle optics, 2 runs (16 atoms, 50 k-points): 86 s (1 k-point for the optics, 38 empty bands) and 15 min (81 empty bands) on 4 vCPUs (AMD EPYC).", "Together these used 80 vCPU-minutes."]}}